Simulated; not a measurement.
{"formula": "SrO", "space_group": "P6_3/mmc", "property": "infrared spectrum", "method": {"name": "r²SCAN, from the harmonic vibrations at Γ and the Born charges", "program": "dft", "known_error": "In our tests of r²SCAN on 200 measured infrared and Raman lines of 41 crystals, half of the frequencies were within 1.6% and nine in ten within 7%, soft ones worst, but no intensity was compared with a measurement."}, "notes": ["By symmetry, the optical modes are 7A1g + 7E1g + 8E2g, seen in Raman spectra alone; 8A2u + 8E1u, seen in infrared spectra alone; and 8B1g + 8B2u + 8E2u, seen in neither.", "Only a few kinds of bond are examined in naming a mode's motion, so it may also stretch others.", "The lines are at their harmonic, transverse frequencies. Stability away from Γ wasn't calculated. Intensities are areas, averaged over directions and for a mole of the formula as it's written. A relative one has the largest as 100, and is null where symmetry forbids the line. Brackets give the direction of the field that is absorbed. Only the main shares of the kinetic energy are given.", "The remaining notes are on the crystal's structure and ground state.", "The gap in r²SCAN is typically 20 to 30% too narrow, by our tests."], "values": {"infrared_active_lines": 16, "strongest_line_cm-1": 231, "its_intensity_km_per_mol": 776, "total_intensity_km_per_mol": 1227, "highest_polar_longitudinal_frequency_cm-1": 477, "lines": [{"frequency_cm-1": 20, "symmetry": "E2g", "relative_intensity": null, "raman_active": true, "kinetic_energy": "Sr 85%, O 15%"}, {"frequency_cm-1": 21, "symmetry": "E2u", "relative_intensity": null, "raman_active": false, "kinetic_energy": "Sr 85%, O 15%"}, {"frequency_cm-1": 39, "symmetry": "E1g", "relative_intensity": null, "raman_active": true, "kinetic_energy": "Sr 85%"}, {"frequency_cm-1": 42, "symmetry": "E1u (⊥ c)", "relative_intensity": 0, "raman_active": false, "kinetic_energy": "Sr 86%"}, {"frequency_cm-1": 42, "symmetry": "B2u", "relative_intensity": null, "raman_active": false, "kinetic_energy": "Sr 85%, O 15%"}, {"frequency_cm-1": 43, "symmetry": "B1g", "relative_intensity": null, "raman_active": false, "kinetic_energy": "Sr 85%, O 15%"}, {"frequency_cm-1": 55, "symmetry": "E2u", "relative_intensity": null, "raman_active": false, "kinetic_energy": "Sr 86%"}, {"frequency_cm-1": 67, "symmetry": "E2g", "relative_intensity": null, "raman_active": true, "kinetic_energy": "Sr 91%"}, {"frequency_cm-1": 76, "symmetry": "E1u (⊥ c)", "relative_intensity": 0, "raman_active": false, "kinetic_energy": "Sr 91%"}, {"frequency_cm-1": 80, "symmetry": "E1g", "relative_intensity": null, "raman_active": true, "kinetic_energy": "Sr 92%"}, {"frequency_cm-1": 83, "symmetry": "A2u (∥ c)", "relative_intensity": 0, "raman_active": false, "kinetic_energy": "Sr 86%"}, {"frequency_cm-1": 85, "symmetry": "A1g", "relative_intensity": null, "raman_active": true, "kinetic_energy": "Sr 86%"}, {"frequency_cm-1": 89, "symmetry": "E2u", "relative_intensity": null, "raman_active": false, "kinetic_energy": "Sr 94%"}, {"frequency_cm-1": 95, "symmetry": "E2g", "relative_intensity": null, "raman_active": true, "kinetic_energy": "Sr 96%"}, {"frequency_cm-1": 101, "symmetry": "E1g", "relative_intensity": null, "raman_active": true, "kinetic_energy": "Sr 98%"}, {"frequency_cm-1": 103, "symmetry": "E1u (⊥ c)", "relative_intensity": 0, "raman_active": false, "kinetic_energy": "Sr 98%"}, {"frequency_cm-1": 108, "symmetry": "E2g", "relative_intensity": null, "raman_active": true, "kinetic_energy": "Sr 99%"}, {"frequency_cm-1": 108, "symmetry": "E2u", "relative_intensity": null, "raman_active": false, "kinetic_energy": "Sr 99%"}, {"frequency_cm-1": 110, "symmetry": "E1u (⊥ c)", "relative_intensity": 0, "raman_active": false, "kinetic_energy": "Sr 100%"}, {"frequency_cm-1": 121, "symmetry": "B1g", "relative_intensity": null, "raman_active": false, "kinetic_energy": "Sr 87%"}, {"frequency_cm-1": 125, "symmetry": "B2u", "relative_intensity": null, "raman_active": false, "kinetic_energy": "Sr 88%"}, {"frequency_cm-1": 158, "symmetry": "A1g", "relative_intensity": null, "raman_active": true, "kinetic_energy": "Sr 90%"}, {"frequency_cm-1": 160, "symmetry": "A2u (∥ c)", "relative_intensity": 0, "raman_active": false, "kinetic_energy": "Sr 90%"}, {"frequency_cm-1": 187, "symmetry": "B1g", "relative_intensity": null, "raman_active": false, "kinetic_energy": "Sr 92%"}, {"frequency_cm-1": 191, "symmetry": "B2u", "relative_intensity": null, "raman_active": false, "kinetic_energy": "Sr 93%"}, {"frequency_cm-1": 210, "symmetry": "A2u (∥ c)", "relative_intensity": 12, "raman_active": false, "kinetic_energy": "Sr 79%, O 21%"}, {"frequency_cm-1": 210, "symmetry": "E2u", "relative_intensity": null, "raman_active": false, "kinetic_energy": "O 87%", "motion": "stretches Sr–O"}, {"frequency_cm-1": 211, "symmetry": "E1u (⊥ c)", "relative_intensity": 0, "raman_active": false, "kinetic_energy": "O 88%", "motion": "stretches Sr–O"}, {"frequency_cm-1": 214, "symmetry": "A1g", "relative_intensity": null, "raman_active": true, "kinetic_energy": "Sr 96%"}, {"frequency_cm-1": 214, "symmetry": "E1g", "relative_intensity": null, "raman_active": true, "kinetic_energy": "O 88%", "motion": "stretches Sr–O"}, {"frequency_cm-1": 218, "symmetry": "E2u", "relative_intensity": null, "raman_active": false, "kinetic_energy": "O 90%", "motion": "stretches Sr–O"}, {"frequency_cm-1": 221, "symmetry": "E2g", "relative_intensity": null, "raman_active": true, "kinetic_energy": "O 88%", "motion": "stretches Sr–O"}, {"frequency_cm-1": 222, "symmetry": "A2u (∥ c)", "relative_intensity": 43, "raman_active": false, "kinetic_energy": "O 66%, Sr 34%", "motion": "stretches Sr–O"}, {"frequency_cm-1": 228, "symmetry": "E1g", "relative_intensity": null, "raman_active": true, "kinetic_energy": "O 95%", "motion": "stretches Sr–O"}, {"frequency_cm-1": 228, "symmetry": "B2u", "relative_intensity": null, "raman_active": false, "kinetic_energy": "Sr 99%"}, {"frequency_cm-1": 229, "symmetry": "B1g", "relative_intensity": null, "raman_active": false, "kinetic_energy": "Sr 99%"}, {"frequency_cm-1": 231, "symmetry": "E1u (⊥ c)", "relative_intensity": 100, "raman_active": false, "kinetic_energy": "O 85%, Sr 15%", "motion": "stretches Sr–O"}, {"frequency_cm-1": 234, "symmetry": "A2u (∥ c)", "relative_intensity": 0, "raman_active": false, "kinetic_energy": "Sr 99%"}, {"frequency_cm-1": 239, "symmetry": "E2u", "relative_intensity": null, "raman_active": false, "kinetic_energy": "O 89%", "motion": "stretches Sr–O"}, {"frequency_cm-1": 241, "symmetry": "E2g", "relative_intensity": null, "raman_active": true, "kinetic_energy": "O 92%", "motion": "stretches Sr–O"}, {"frequency_cm-1": 246, "symmetry": "E1u (⊥ c)", "relative_intensity": 0, "raman_active": false, "kinetic_energy": "O 90%", "motion": "stretches Sr–O"}, {"frequency_cm-1": 255, "symmetry": "E1g", "relative_intensity": null, "raman_active": true, "kinetic_energy": "O 95%", "motion": "stretches Sr–O"}, {"frequency_cm-1": 256, "symmetry": "E2g", "relative_intensity": null, "raman_active": true, "kinetic_energy": "O 94%", "motion": "stretches Sr–O"}, {"frequency_cm-1": 266, "symmetry": "E2u", "relative_intensity": null, "raman_active": false, "kinetic_energy": "O 98%", "motion": "stretches Sr–O"}, {"frequency_cm-1": 267, "symmetry": "E1g", "relative_intensity": null, "raman_active": true, "kinetic_energy": "O 97%", "motion": "stretches Sr–O"}, {"frequency_cm-1": 269, "symmetry": "E1u (⊥ c)", "relative_intensity": 0, "raman_active": false, "kinetic_energy": "O 98%", "motion": "stretches Sr–O"}, {"frequency_cm-1": 270, "symmetry": "E2g", "relative_intensity": null, "raman_active": true, "kinetic_energy": "O 97%", "motion": "stretches Sr–O"}, {"frequency_cm-1": 451, "symmetry": "A1g", "relative_intensity": null, "raman_active": true, "kinetic_energy": "O 99%", "motion": "stretches Sr–O"}, {"frequency_cm-1": 451, "symmetry": "B2u", "relative_intensity": null, "raman_active": false, "kinetic_energy": "O 98%", "motion": "stretches Sr–O"}, {"frequency_cm-1": 452, "symmetry": "B1g", "relative_intensity": null, "raman_active": false, "kinetic_energy": "O 96%", "motion": "stretches Sr–O"}, {"frequency_cm-1": 452, "symmetry": "A2u (∥ c)", "relative_intensity": 0, "raman_active": false, "kinetic_energy": "O 95%", "motion": "stretches Sr–O"}, {"frequency_cm-1": 457, "symmetry": "A1g", "relative_intensity": null, "raman_active": true, "kinetic_energy": "O 94%", "motion": "stretches Sr–O"}, {"frequency_cm-1": 457, "symmetry": "B1g", "relative_intensity": null, "raman_active": false, "kinetic_energy": "O 94%", "motion": "stretches Sr–O"}, {"frequency_cm-1": 467, "symmetry": "B2u", "relative_intensity": null, "raman_active": false, "kinetic_energy": "O 92%", "motion": "stretches Sr–O"}, {"frequency_cm-1": 467, "symmetry": "A1g", "relative_intensity": null, "raman_active": true, "kinetic_energy": "O 92%", "motion": "stretches Sr–O"}, {"frequency_cm-1": 467, "symmetry": "A2u (∥ c)", "relative_intensity": 0, "raman_active": false, "kinetic_energy": "O 88%", "motion": "stretches Sr–O"}, {"frequency_cm-1": 467, "symmetry": "B1g", "relative_intensity": null, "raman_active": false, "kinetic_energy": "O 88%", "motion": "stretches Sr–O"}, {"frequency_cm-1": 475, "symmetry": "B2u", "relative_intensity": null, "raman_active": false, "kinetic_energy": "O 87%", "motion": "stretches Sr–O"}, {"frequency_cm-1": 476, "symmetry": "A2u (∥ c)", "relative_intensity": 0, "raman_active": false, "kinetic_energy": "O 88%", "motion": "stretches Sr–O"}, {"frequency_cm-1": 477, "symmetry": "B1g", "relative_intensity": null, "raman_active": false, "kinetic_energy": "O 85%", "motion": "stretches Sr–O"}, {"frequency_cm-1": 478, "symmetry": "A1g", "relative_intensity": null, "raman_active": true, "kinetic_energy": "O 87%", "motion": "stretches Sr–O"}, {"frequency_cm-1": 478, "symmetry": "B2u", "relative_intensity": null, "raman_active": false, "kinetic_energy": "O 87%", "motion": "stretches Sr–O"}]}, "measured": ["Measured on SrO (Fm-3m): zone-centre LO phonon 487 cm⁻¹ (approximate, from high-frequency cut-off, second-order Raman).", "Measured on SrO (Fm-3m): zone-centre LO phonon 472 cm⁻¹."], "structure": {"cell": {"a": 3.609, "c": 48.526}, "sites": [["Sr", "2a", 0, 0, 0], ["Sr", "2c", "1/3", "2/3", 0.25], ["Sr", "4e", 0, 0, 0.1254], ["Sr", "4f", "1/3", "2/3", 0.0627], ["Sr", "4f", "1/3", "2/3", 0.6873], ["O", "4e", 0, 0, 0.2181], ["O", "4f", "1/3", "2/3", 0.1564], ["O", "4f", "1/3", "2/3", 0.5309], ["O", "4f", "1/3", "2/3", 0.5946]], "relaxed_in": "r²SCAN", "starting_structure": "a guess, made by putting other elements into another crystal's structure, and relaxing or resizing it with learned potentials"}, "ground_state": {"method": "r²SCAN", "program": "dft", "energy_above_hull_meV_per_atom": 37, "magnetic_order": "none"}, "notes_on_the_results": {"notes": ["The Born charges, as means over directions and each element's atoms, are 2.38 for Sr and −2.38 for O.", "The remaining notes are on the crystal's structure and ground state.", "The crystal's relaxation began in space group Cmcm with 32 atoms in the primitive cell, and ended within 0.03 Å of the higher symmetry of space group P6_3/mmc.", "The crystal lies 37 meV per atom above another structure of this formula, a measured one (COD 7200689) in space group Fm-3m."]}, "run_times": {"this_property": ["r²SCAN DFPT Γ-point phonons, permittivity and Born charges with their ground state (32 atoms, 49 k-points, further k-points of its own for the field's response): 2.9 min on 16 vCPUs (AMD EPYC)."]}}